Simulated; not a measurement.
{"formula": "NaMgF3", "space_group": "Pnma", "property": "relaxed structure and ground state", "method": {"name": "HSEsol", "program": "dft", "in_general": "The crystal is relaxed with density functional theory in a plane-wave PAW code, using HSEsol, a hybrid of PBEsol with a quarter of exact exchange at short range, with spin. DFT starts from a learned potential's guess (PET-MAD or PET-OMat) where that lies near the starting structure, and from the starting structure too where the guess goes far. A few collinear magnetic orders are tried wherever a moment survives, and the relaxation keeps the starting symmetry unless such an order lowers it. All this is at 0 K, for perfectly ordered crystals, without zero-point energy, spin–orbit coupling, a Hubbard U or long-range dispersion forces. Here r²SCAN relaxes each crystal first and searches its magnetic orders. HSEsol then relaxes it again on a coarser k-mesh, and its energy is corrected to the usual mesh by the change that r²SCAN shows between the two. In HSE06, where we tested it, that leaves an error of about 2 meV per atom in an insulator, and up to 20 in a metal. Where both functionals give a crystal no moments and a gap of over 0.15 eV, and r²SCAN shows that the coarser mesh displaces its structure, that is corrected in the same way.", "caveats": ["HSEsol keeps HSE06's screening length, which HSE06's authors chose partly by its agreement with 13 solids' measured band gaps, and this crystal may have been among them."]}, "values": {"volume_Å3_per_atom": 10.98, "density_g_per_cm3": 3.16, "formation_energy_eV_per_atom": -3.395, "band_gap_eV": 9.35, "least_direct_gap_eV": 9.35, "magnetic_order": "none"}, "structure": {"cell": {"a": 5.454, "b": 7.593, "c": 5.301}, "sites": [["Na", "4c", 0.0502, 0.25, 0.4866], ["Mg", "4a", 0, 0, 0], ["F", "4c", 0.4687, 0.25, 0.5939], ["F", "8d", 0.2048, 0.5493, 0.7021]], "relaxed_in": "HSEsol", "starting_structure": "a measured one from the Crystallography Open Database", "before_relaxation": {"space_group": "Pnma", "cell": {"a": 5.489, "b": 7.669, "c": 5.362}, "sites": [["Na", "4c", 0.044, 0.25, 0.4906], ["Mg", "4a", 0, 0, 0], ["F", "4c", 0.4727, 0.25, 0.5863], ["F", "8d", 0.2041, 0.547, 0.703]]}}, "measured": ["Measured at 300 K: a = 5.489 Å, b = 7.669 Å and c = 5.362 Å (Mitchell et al., Physics and Chemistry of Minerals, 2007; COD 9010943). The relaxed volume is 2.7% smaller. In the measured cell, the relaxed fractional coordinates put every atom within 0.05 Å of its measured place."], "notes_on_the_results": {"notes": ["Relaxed NaMgF₃: space group Pnma, 20 atoms in the primitive cell, 10.98 Å³ per atom, 3.16 g/cm³", "Neighbours: Na has 8 F at 2.27 to 2.68 Å [1 more F at 3.11 Å]. Mg has 6 F at 1.97 Å [MgF₆ octahedron]. F1 has 2 Mg at 1.97 Å (149° apart) and 2 Na at 2.27 and 2.35 Å. F2 has 2 Mg at 1.97 Å (150° apart) and 3 Na (1 at 2.29, 1 at 2.53 and 1 at 2.68 Å). The shortest Na–Mg distance is 3.10 Å, Na–Na 3.71 Å and Mg–Mg 3.80 Å.", "Formation energy: −3.395 eV per atom, from bcc Na (space group Im-3m), hcp Mg (space group P6_3/mmc) and F₂ molecules.", "Magnetism: no moments.", "r²SCAN had relaxed the crystal to 11.11 Å³ per atom.", "Band gap (HSEsol): 9.35 eV, direct, at Γ. On this structure r²SCAN's gap is 8.12 eV, and direct."]}, "run_times": {"this_calculation": ["The learned potential PET-MAD, first guess at the structure, which DFT may not use (20 atoms): 10 s on 4 vCPUs (AMD EPYC).", "r²SCAN single point, 4 runs (20 atoms): from 17 s (18 k-points) to 28 s (200 k-points) on 4 vCPUs (Intel Xeon), summing to 87 s.", "r²SCAN relaxation (20 atoms, 36 k-points, 4 steps): 14 s on 4 vCPUs (Intel Xeon).", "HSEsol relaxation (20 atoms, 18 k-points, 4 steps): 46 s on 16 vCPUs (AMD EPYC).", "r²SCAN single point with band energies (20 atoms, 54 k-points, bands at 72 k-points): 10 s on 16 vCPUs (Intel Xeon).", "r²SCAN single point with band energies (20 atoms, 54 k-points, bands at 4 k-points): 9 s on 4 vCPUs (Intel Xeon).", "HSEsol single point (20 atoms, 24 k-points): 27 s on 16 vCPUs (AMD EPYC).", "Together these used 30 vCPU-minutes."]}}